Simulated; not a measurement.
{"formula": "Y3CrC3", "space_group": "Cmcm", "property": "plasma frequency and Fermi velocity", "method": {"name": "r²SCAN", "program": "The DFT code and BoltzTraP2 26.3.1", "known_error": "In our tests on 28 metals, its plasma frequencies missed the measured ones by 13% in the median and were mostly too high, most of all in the magnets Fe and FeSn, at 1.7 and 2.6 times the measured."}, "notes": ["BoltzTraP2 interpolated the bands from 164 irreducible k-points. The sums over the Fermi surface are at 300 K, without spin–orbit coupling. The plasma frequency is Drude's, unscreened. All electrons are taken to have one mean free path λ, which isn't calculated. Correlations that make electrons heavier are left out.", "These are the figures of the magnetic order that is given, and can change much with that order."], "caution": "The crystal's structure or ground state is in some doubt; see the notes after the results.", "values": {"plasma_frequency_eV": 2.01, "rms_fermi_velocity_1e5_m_per_s": 2.8, "resistivity_times_mean_free_path_1e-16_ohm_m2": 36.4, "lowest_plasma_frequency_eV": 1.49, "highest_plasma_frequency_eV": 2.76, "resistivity_times_mean_free_path_along_best_axis_1e-16_ohm_m2": 20.8, "resistivity_times_mean_free_path_along_worst_axis_1e-16_ohm_m2": 59.9, "spin_polarisation_of_current_percent": 18}, "structure": {"cell": {"a": 8.557, "b": 10.415, "c": 5.104}, "sites": [["Y", "4c", 0, 0.1099, 0.25], ["Y", "8g", 0.2104, 0.3816, 0.25], ["Cr", "4c", 0, 0.6973, 0.25], ["C", "4c", 0, 0.8737, 0.25], ["C", "8g", 0.195, 0.6252, 0.25]], "relaxed_in": "r²SCAN", "starting_structure": "a calculated one, made by putting other elements into a structure from the Materials Project or the Crystallography Open Database and relaxing it with the learned potential PET-OMat"}, "ground_state": {"method": "r²SCAN", "program": "dft", "energy_above_hull_meV_per_atom": 0, "magnetic_order": "ferromagnetic"}, "notes_on_the_results": {"notes": ["The plasma frequency is 2.76 eV along c, 1.51 along b and 1.49 along a, with a root mean square of 2.01.", "The resistivity times λ is 20.8 × 10⁻¹⁶ Ω m² along c, 57.1 along a and 59.9 along b, with a harmonic mean of 36.4.", "The mean plasma frequency is 1.54 eV for the majority spin and 1.29 eV for the minority spin, which add in squares. In these sums the two spins have 0.20 and 0.12 states per eV and atom, with root-mean-square velocities of 2.75 and 2.87 × 10⁵ m/s. With one relaxation time, the current's spin polarisation is 18%, in favour of the majority spin.", "The remaining notes are on the crystal's structure and ground state.", "DFT often gives a metal weak moments that the real one lacks, so this one's may not be real."]}, "run_times": {"this_property": ["r²SCAN single point with band energies, 3 runs (14 atoms, 384 k-points, spin-polarised): from 19 s (bands at 64 k-points) to 44 s (bands at 320 k-points) on 16 vCPUs (AMD EPYC), summing to 95 s.", "BoltzTraP2, band interpolation and Boltzmann transport, 2 runs (14 atoms, 9 bands): 4 s (64 irreducible k-points) and 4 s (164 irreducible k-points) on 4 vCPUs (AMD EPYC).", "Together these used 26 vCPU-minutes."]}}